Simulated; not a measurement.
{"material": "YCu₂ on AlN(10-10)", "family": "contacts to nitride semiconductors", "design": {"semiconductor": "AlN", "face": "(10-10)", "contact": "YCu2"}, "name": "YCu₂ on AlN(10-10)", "semiconductor": "AlN", "semiconductor_face": "(10-10)", "contact": "YCu2", "contact_structure": "relaxed from COD 2310298", "contact_space_group": "Imma", "spin": "none, so any magnetic order is left out", "terminating_element": null, "segregated_element": null, "method": "Periodic cells of alternating semiconductor and contact, each with two interfaces and its own orientation of the contact, which takes the strain. The learned potential PET-MAD chose each cell's endings and arrangement. Our DFT code then relaxed all but the semiconductor's middle in r²SCAN (PAW, 480 eV). A barrier joins r²SCAN's Fermi level to the bulk's HSE06 band edges through the electrostatic potential in that middle, with spin–orbit coupling in the valence edge. It and the interface energy are means of the cell's two interfaces. The interface energy is against the bulk semiconductor and the strained contact, whose strain energy is the learned potential's, at the chemical potentials given, which are in the middle of any range that is left free, and against the pure element for any added atoms. That with no reservoir has each cell at the potentials that favour it least, of those that the two crystals allow. A relaxation has settled once its forces are under 0.12 eV/Å and the next step promises under 0.03 eV, or once they are under 0.35 eV/Å and two steps have gained under 0.03 eV.", "check_against_measurements": {"summary": "This method failed its comparison with measurements on such contacts. Against published electron barriers of 13 contacts on GaN and AlN, it was 1.16 eV off (root mean square), though studies of n-type and p-type layers differ by more than that among themselves. Within one study, the difference between two contacts was 1.00 eV off, which is worse than the 0.42 eV of predicting none. AlGaN₂, BN, most compounds and interface energies are unchecked. That comparison came before the search was made to favour stoichiometric faces, and a rerun of most of its cases was still worse than predicting none. The calculated gaps of GaN and AlN are 3.15 and 5.61 eV, against a measured 3.43 (Liu et al., MRS Proceedings) and 6.02 (Physical Review B 82, 075208, 2010). So these values are this method's, and aren't known to be a real contact's.", "properties": {}}, "notes": ["with one cell, the barrier is that of the arrangement found, and another search could give a different one", "every interface is clean and at 0 K; the search lets the outer 3 to 4 Å of each crystal mix, which for a reactive metal can take up most or all of the contact, as that may be only 11 Å thick", "the search is short and can miss the lowest arrangement, and the barriers have no image lowering or band bending", "the k-mesh is shifted to leave out the zone's centre, so states at a band's very edge aren't sampled; a negative barrier means that the Fermi level lies in the band, and its size is rough", "VASP supplied the band edges' small steps from the k-mesh to the true extrema, and the spin–orbit shift", "in choosing the cells, any more or less N than a stoichiometric face has was priced at whichever end of the semiconductor's range of chemical potentials favours it least"], "electron_barrier_eV": 2.87, "hole_barrier_eV": 2.73, "hse06_band_gap_eV": 5.61, "interface_energy_J_per_m2": 1.15, "interface_energy_with_no_reservoir_J_per_m2": 1.15, "values_are": "means over the cells", "cells_without_a_result": 0, "barrier_standard_error_eV": 0.27, "barrier_standard_error_is": "from the 0.27 eV by which such a contact's cells usually scatter", "chemical_potentials_against_the_elements_eV": {"Al": -1.63, "N": -1.63, "Y": -0.39, "Cu": -0.19}, "cells": [{"contact_face": "(011)", "contact_strains_percent": [-0.2, -3.0], "area_angstrom2": 61.8, "formula": "Al72Cu36N72Y18", "electron_barrier_eV": 2.87, "hole_barrier_eV": 2.73, "interface_energy_J_per_m2": 1.15, "k_mesh": [4, 4, 1], "largest_force_eV_per_angstrom": 0.117, "relaxation_settled": true, "thickest_mixed_layer_angstrom": 0.0, "contact_atoms": 54, "contact_atoms_over_3.6_angstrom_from_the_semiconductors": 36, "structure_from_the_learned_potential": {"lattice_angstrom": [[6.212, 4.974, 0.0], [-6.212, 4.974, 0.0], [-0.532, -3.503, 39.776]], "species": ["Y", "Y", "Y", "Cu", "Cu", "Cu", "Cu", "Cu", "Cu", "Cu", "Cu", "Cu", "Cu", "Cu", "Cu", "Y", "Y", "Y", "Al", "N", "Al", "Al", "Al", "N", "N", "N", "N", "N", "N", "N", "Al", "Al", "Al", "Al", "Al", "Al", "Al", "Al", "N", "N", "N", "N", "N", "N", "N", "N", "Al", "Al", "Al", "Al", "Al", "N", "Al", "N", "Al", "N", "Al", "N", "Al", "N", "Al", "N", "Al", "N", "Al", "N", "Al", "N", "Al", "N", "Al", "N", "Al", "N", "Al", "N", "Al", "N", "Al", "N", "Al", "N", "Al", "N", "Al", "N", "Al", "N", "Al", "N", "Al", "N", "Al", "N", "Al", "N", "Al", "N", "Al", "N", "Al", "N", "Al", "N", "Al", "N", "Al", "N", "Al", "N", "Al", "N", "Al", "N", "Al", "N", "Al", "N", "Al", "N", "Al", "N", "Al", "N", "Al", "N", "Al", "N", "Al", "N", "Al", "Al", "Al", "Al", "N", "N", "N", "N", "N", "N", "N", "N", "Al", "Al", "Al", "Al", "Al", "Al", "Al", "Al", "N", "N", "N", "N", "N", "N", "N", "Al", "Al", "Al", "N", "Al", "Y", "Y", "Y", "Cu", "Cu", "Cu", "Cu", "Cu", "Cu", "Cu", "Cu", "Cu", "Cu", "Cu", "Cu", "Y", "Y", "Y", "Y", "Y", "Y", "Cu", "Cu", "Cu", "Cu", "Cu", "Cu", "Cu", "Cu", "Cu", "Cu", "Cu", "Cu", "Y", "Y", "Y"], "cartesian_positions_angstrom": [[-3.105, 4.378, -16.41], [0.997, 4.466, -16.295], [5.218, 4.465, -16.303], [3.11, 6.458, -16.249], [1.107, 1.492, -16.204], [-1.1, 6.467, -16.202], [3.107, 2.618, -15.399], [-0.979, 2.455, -15.343], [0.987, 7.43, -15.342], [-1.0, 4.655, -14.167], [3.11, 4.771, -14.155], [-5.205, 4.653, -14.167], [-3.103, 5.64, -13.859], [1.015, 5.642, -13.566], [5.204, 5.639, -13.567], [-3.097, 2.702, -13.366], [-1.152, 7.635, -13.133], [1.159, 2.662, -13.13], [3.104, 4.917, -11.287], [3.103, 3.02, -11.273], [-3.108, 5.014, -11.246], [0.015, 4.95, -11.218], [-0.019, 9.926, -11.217], [-3.107, 3.125, -11.19], [0.057, 3.071, -11.176], [-0.061, 8.047, -11.176], [-1.545, 5.579, -10.355], [-4.669, 5.579, -10.355], [4.633, 5.569, -10.351], [1.575, 5.568, -10.352], [1.537, 7.474, -10.341], [-1.539, 2.5, -10.339], [-1.587, 7.472, -10.232], [1.584, 2.497, -10.23], [-1.551, 4.965, -8.52], [-4.662, 4.965, -8.52], [4.648, 4.994, -8.514], [1.562, 4.994, -8.514], [-1.547, 3.075, -8.539], [1.546, 8.048, -8.54], [-1.568, 8.067, -8.486], [1.566, 3.094, -8.485], [-3.107, 5.566, -7.641], [0.001, 0.598, -7.64], [-0.004, 5.572, -7.64], [3.105, 5.58, -7.626], [3.105, 7.475, -7.628], [0.003, 7.471, -7.613], [-0.005, 2.498, -7.612], [-3.107, 7.466, -7.583], [0.0, 4.987, -5.825], [-0.001, 3.088, -5.835], [-3.106, 4.982, -5.823], [-3.106, 3.087, -5.841], [3.106, 4.99, -5.82], [3.106, 3.09, -5.82], [0.0, 0.013, -5.825], [0.001, 8.061, -5.835], [-1.553, 2.501, -4.931], [4.659, 5.576, -4.931], [1.553, 7.475, -4.931], [1.553, 5.576, -4.931], [1.553, 2.501, -4.931], [-4.659, 5.576, -4.931], [-1.553, 7.475, -4.931], [-1.553, 5.576, -4.931], [1.553, 4.988, -3.138], [1.553, 3.089, -3.138], [-1.553, 4.988, -3.138], [-1.553, 3.089, -3.138], [4.659, 4.988, -3.138], [-1.553, 8.062, -3.138], [-4.659, 4.988, -3.138], [1.553, 8.062, -3.138], [0.0, 2.501, -2.242], [0.0, 0.602, -2.242], [-3.106, 2.501, -2.242], [3.106, 5.576, -2.242], [3.106, 2.501, -2.242], [-3.106, 5.576, -2.242], [0.0, 7.475, -2.242], [0.0, 5.576, -2.242], [3.106, 4.988, -0.448], [3.106, 3.089, -0.448], [0.0, 4.988, -0.448], [0.0, 3.089, -0.448], [0.0, 0.014, -0.448], [0.0, 8.062, -0.448], [-3.106, 4.988, -0.448], [-3.106, 3.089, -0.448], [1.553, 2.501, 0.448], [-4.659, 5.576, 0.448], [-1.553, 2.501, 0.448], [4.659, 5.576, 0.448], [-1.553, 7.475, 0.448], [-1.553, 5.576, 0.448], [1.553, 7.475, 0.448], [1.553, 5.576, 0.448], [4.659, 4.988, 2.242], [-1.553, 8.062, 2.242], [1.553, 4.988, 2.242], [1.553, 3.089, 2.242], [-4.659, 4.988, 2.242], [1.553, 8.062, 2.242], [-1.553, 4.988, 2.242], [-1.553, 3.089, 2.242], [3.106, 2.501, 3.138], [-3.106, 5.576, 3.138], [0.0, 2.501, 3.138], [0.0, 0.602, 3.138], [0.0, 7.475, 3.138], [0.0, 5.576, 3.138], [-3.106, 2.501, 3.138], [3.106, 5.576, 3.138], [0.0, 0.014, 4.931], [0.0, 8.062, 4.931], [3.106, 4.988, 4.931], [3.106, 3.089, 4.931], [-3.106, 4.988, 4.931], [-3.106, 3.089, 4.931], [0.0, 4.988, 4.931], [0.0, 3.089, 4.931], [-1.553, 7.469, 5.821], [-1.553, 5.574, 5.841], [1.553, 2.501, 5.825], [-4.658, 5.576, 5.834], [1.553, 7.474, 5.825], [1.552, 5.576, 5.835], [-1.553, 2.505, 5.822], [4.658, 5.579, 5.821], [4.659, 4.982, 7.584], [-4.655, 4.986, 7.61], [1.551, 4.986, 7.612], [-1.552, 4.988, 7.627], [-1.552, 3.093, 7.633], [-1.552, 8.055, 7.634], [1.558, 3.087, 7.641], [1.55, 8.06, 7.64], [-0.012, 0.612, 8.486], [3.12, 5.584, 8.491], [-3.113, 5.561, 8.537], [0.007, 5.56, 8.538], [-0.003, 2.512, 8.516], [3.112, 7.484, 8.517], [-0.001, 7.452, 8.516], [-3.102, 7.453, 8.517], [-0.029, 9.951, 10.226], [3.141, 4.978, 10.234], [-3.121, 4.992, 10.336], [0.016, 4.993, 10.338], [-0.002, 8.065, 10.343], [3.112, 3.091, 10.345], [-3.091, 3.087, 10.363], [-0.013, 3.087, 10.363], [-4.719, 5.562, 11.179], [1.613, 5.565, 11.179], [-1.553, 5.602, 11.187], [1.55, 2.474, 11.215], [1.557, 7.451, 11.217], [-1.553, 2.424, 11.248], [4.664, 5.506, 11.267], [-1.551, 7.495, 11.283], [-5.846, 5.169, 13.13], [2.687, 5.168, 13.149], [-1.568, 5.147, 13.353], [0.526, 7.175, 13.632], [2.54, 2.195, 13.642], [-1.572, 2.211, 13.893], [0.523, 3.222, 14.066], [-3.668, 3.222, 14.058], [-1.572, 8.068, 14.094], [0.548, 5.38, 15.333], [-3.687, 5.374, 15.334], [4.644, 5.222, 15.386], [2.643, 6.376, 16.136], [0.432, 1.401, 16.135], [-1.572, 6.393, 16.194], [0.554, 8.364, 16.275], [2.517, 3.394, 16.285], [-1.568, 3.49, 16.39], [-3.661, 5.605, 18.394], [0.518, 5.604, 18.395], [4.648, 5.568, 18.382], [-1.565, 7.591, 18.409], [2.585, 7.589, 18.404], [0.492, 2.619, 18.408], [-1.573, 3.528, 19.341], [2.572, 3.521, 19.326], [0.511, 8.499, 19.314], [-1.564, 5.797, 20.422], [2.583, 5.79, 20.406], [0.498, 0.819, 20.432], [-1.574, 1.729, 21.337], [-3.639, 6.703, 21.335], [0.514, 6.7, 21.334], [0.487, 3.721, 21.353], [-1.546, 8.692, 21.354], [-3.643, 3.753, 21.36]]}, "structure_relaxed_in_r2scan": {"lattice_angstrom": [[6.212, 4.974, 0.0], [-6.212, 4.974, 0.0], [-0.528, -3.535, 39.84]], "species": ["Y", "Y", "Y", "Cu", "Cu", "Cu", "Cu", "Cu", "Cu", "Cu", "Cu", "Cu", "Cu", "Cu", "Cu", "Y", "Y", "Y", "Al", "N", "Al", "Al", "Al", "N", "N", "N", "N", "N", "N", "N", "Al", "Al", "Al", "Al", "Al", "Al", "Al", "Al", "N", "N", "N", "N", "N", "N", "N", "N", "Al", "Al", "Al", "Al", "Al", "N", "Al", "N", "Al", "N", "Al", "N", "Al", "N", "Al", "N", "Al", "N", "Al", "N", "Al", "N", "Al", "N", "Al", "N", "Al", "N", "Al", "N", "Al", "N", "Al", "N", "Al", "N", "Al", "N", "Al", "N", "Al", "N", "Al", "N", "Al", "N", "Al", "N", "Al", "N", "Al", "N", "Al", "N", "Al", "N", "Al", "N", "Al", "N", "Al", "N", "Al", "N", "Al", "N", "Al", "N", "Al", "N", "Al", "N", "Al", "N", "Al", "N", "Al", "N", "Al", "N", "Al", "N", "Al", "N", "Al", "Al", "Al", "Al", "N", "N", "N", "N", "N", "N", "N", "N", "Al", "Al", "Al", "Al", "Al", "Al", "Al", "Al", "N", "N", "N", "N", "N", "N", "N", "Al", "Al", "Al", "N", "Al", "Y", "Y", "Y", "Cu", "Cu", "Cu", "Cu", "Cu", "Cu", "Cu", "Cu", "Cu", "Cu", "Cu", "Cu", "Y", "Y", "Y", "Y", "Y", "Y", "Cu", "Cu", "Cu", "Cu", "Cu", "Cu", "Cu", "Cu", "Cu", "Cu", "Cu", "Cu", "Y", "Y", "Y"], "cartesian_positions_angstrom": [[-3.113, 4.44, -16.381], [0.996, 4.515, -16.27], [5.212, 4.513, -16.289], [3.104, 6.503, -16.254], [1.091, 1.526, -16.196], [-1.098, 6.497, -16.201], [3.103, 2.606, -15.407], [-0.991, 2.479, -15.346], [0.988, 7.447, -15.353], [-0.992, 4.711, -14.13], [3.109, 4.822, -14.16], [-5.219, 4.713, -14.145], [-3.105, 5.671, -13.796], [1.035, 5.672, -13.498], [5.184, 5.676, -13.502], [-3.105, 2.726, -13.385], [-1.144, 7.67, -13.138], [1.147, 2.693, -13.132], [3.106, 4.949, -11.313], [3.106, 3.05, -11.25], [-3.104, 5.012, -11.252], [0.012, 4.967, -11.234], [-0.011, 9.94, -11.237], [-3.105, 3.124, -11.19], [0.062, 3.088, -11.155], [-0.061, 8.06, -11.158], [-1.549, 5.583, -10.334], [-4.662, 5.583, -10.336], [4.64, 5.576, -10.335], [1.574, 5.576, -10.334], [1.536, 7.476, -10.354], [-1.535, 2.502, -10.354], [-1.589, 7.478, -10.242], [1.59, 2.505, -10.24], [-1.551, 4.97, -8.534], [-4.661, 4.97, -8.534], [4.65, 4.997, -8.531], [1.563, 4.997, -8.531], [-1.548, 3.079, -8.529], [1.548, 8.053, -8.529], [-1.567, 8.07, -8.476], [1.568, 3.096, -8.475], [-3.106, 5.568, -7.632], [0.002, 0.6, -7.633], [-0.001, 5.573, -7.633], [3.106, 5.581, -7.62], [3.106, 7.476, -7.638], [0.004, 7.474, -7.623], [-0.004, 2.5, -7.622], [-3.105, 7.469, -7.59], [0.0, 4.987, -5.836], [-0.001, 3.088, -5.825], [-3.106, 4.982, -5.833], [-3.106, 3.087, -5.831], [3.106, 4.991, -5.831], [3.106, 3.091, -5.81], [-0.0, 0.014, -5.836], [0.001, 8.062, -5.826], [-1.553, 2.501, -4.931], [4.659, 5.576, -4.931], [1.553, 7.475, -4.931], [1.553, 5.576, -4.931], [1.553, 2.501, -4.931], [-4.659, 5.576, -4.931], [-1.553, 7.475, -4.931], [-1.553, 5.576, -4.931], [1.553, 4.988, -3.138], [1.553, 3.089, -3.138], [-1.553, 4.988, -3.138], [-1.553, 3.089, -3.138], [4.659, 4.988, -3.138], [-1.553, 8.062, -3.138], [-4.659, 4.988, -3.138], [1.553, 8.062, -3.138], [0.0, 2.501, -2.242], [0.0, 0.602, -2.242], [-3.106, 2.501, -2.242], [3.106, 5.576, -2.242], [3.106, 2.501, -2.242], [-3.106, 5.576, -2.242], [0.0, 7.475, -2.242], [0.0, 5.576, -2.242], [3.106, 4.988, -0.448], [3.106, 3.089, -0.448], [0.0, 4.988, -0.448], [0.0, 3.089, -0.448], [0.0, 0.014, -0.448], [0.0, 8.062, -0.448], [-3.106, 4.988, -0.448], [-3.106, 3.089, -0.448], [1.553, 2.501, 0.448], [-4.659, 5.576, 0.448], [-1.553, 2.501, 0.448], [4.659, 5.576, 0.448], [-1.553, 7.475, 0.448], [-1.553, 5.576, 0.448], [1.553, 7.475, 0.448], [1.553, 5.576, 0.448], [4.659, 4.988, 2.242], [-1.553, 8.062, 2.242], [1.553, 4.988, 2.242], [1.553, 3.089, 2.242], [-4.659, 4.988, 2.242], [1.553, 8.062, 2.242], [-1.553, 4.988, 2.242], [-1.553, 3.089, 2.242], [3.106, 2.501, 3.138], [-3.106, 5.576, 3.138], [0.0, 2.501, 3.138], [0.0, 0.602, 3.138], [0.0, 7.475, 3.138], [0.0, 5.576, 3.138], [-3.106, 2.501, 3.138], [3.106, 5.576, 3.138], [0.0, 0.014, 4.931], [0.0, 8.062, 4.931], [3.106, 4.988, 4.931], [3.106, 3.089, 4.931], [-3.106, 4.988, 4.931], [-3.106, 3.089, 4.931], [0.0, 4.988, 4.931], [0.0, 3.089, 4.931], [-1.553, 7.468, 5.83], [-1.553, 5.572, 5.832], [1.553, 2.5, 5.835], [-4.658, 5.574, 5.825], [1.553, 7.473, 5.834], [1.552, 5.574, 5.826], [-1.553, 2.504, 5.832], [4.659, 5.578, 5.81], [4.658, 4.981, 7.59], [-4.656, 4.985, 7.62], [1.55, 4.985, 7.622], [-1.553, 4.986, 7.636], [-1.553, 3.09, 7.626], [-1.553, 8.054, 7.624], [1.557, 3.084, 7.633], [1.549, 8.058, 7.632], [-0.014, 0.609, 8.474], [3.12, 5.582, 8.477], [-3.111, 5.562, 8.526], [0.004, 5.561, 8.527], [-0.004, 2.509, 8.531], [3.109, 7.481, 8.531], [-0.005, 7.452, 8.53], [-3.101, 7.453, 8.531], [-0.037, 9.949, 10.235], [3.144, 4.977, 10.241], [-3.125, 4.991, 10.351], [0.016, 4.991, 10.353], [-0.011, 8.062, 10.324], [3.116, 3.088, 10.327], [-3.097, 3.088, 10.342], [-0.011, 3.088, 10.343], [-4.726, 5.572, 11.154], [1.617, 5.573, 11.156], [-1.555, 5.588, 11.189], [1.554, 2.485, 11.221], [1.551, 7.461, 11.223], [-1.555, 2.441, 11.257], [4.661, 5.524, 11.236], [-1.552, 7.481, 11.304], [-5.826, 5.219, 13.136], [2.679, 5.218, 13.151], [-1.57, 5.204, 13.389], [0.507, 7.231, 13.55], [2.556, 2.25, 13.564], [-1.571, 2.254, 13.85], [0.536, 3.248, 14.08], [-3.677, 3.246, 14.065], [-1.573, 8.095, 14.111], [0.549, 5.449, 15.358], [-3.685, 5.441, 15.354], [4.646, 5.292, 15.405], [2.649, 6.41, 16.16], [0.432, 1.435, 16.154], [-1.568, 6.404, 16.252], [0.555, 8.382, 16.267], [2.522, 3.41, 16.285], [-1.562, 3.505, 16.388], [-3.648, 5.618, 18.405], [0.516, 5.624, 18.415], [4.652, 5.592, 18.417], [-1.566, 7.62, 18.468], [2.578, 7.615, 18.444], [0.503, 2.646, 18.46], [-1.57, 3.528, 19.377], [2.572, 3.53, 19.368], [0.511, 8.503, 19.356], [-1.566, 5.834, 20.465], [2.58, 5.835, 20.454], [0.499, 0.86, 20.472], [-1.568, 1.748, 21.379], [-3.637, 6.72, 21.363], [0.505, 6.716, 21.364], [0.496, 3.741, 21.422], [-1.555, 8.723, 21.431], [-3.644, 3.77, 21.413]]}}], "run_times": ["structure search with the learned potential PET-MAD (198 atoms): 880 s on 16 vCPUs (AMD EPYC).", "r²SCAN relaxation in our DFT code (198 atoms): 273 s on 16 vCPUs (AMD EPYC).", "r²SCAN single point in our DFT code (198 atoms): 1,738 s on 16 vCPUs (AMD EPYC)."]}